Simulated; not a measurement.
{"formula": "CsLuZnS3", "space_group": "Cmcm", "property": "effective masses", "method": {"name": "r²SCAN+rVV10 without spin–orbit coupling or phonons, as the bare bands' conductivity masses, averaged over each edge's carriers at 300 K", "program": "The DFT code and BoltzTraP2 26.3.1", "known_error": "In our tests against HSE06 with spin–orbit coupling, r²SCAN's mean masses were 8% off for the electrons of 12 semiconductors and 13% off for the holes of nine, which were mostly too light."}, "notes": ["A carrier's mass is the harmonic mean over directions.", "The distance to the next band is the least at one k-point, among the states within 0.1 eV of the edge.", "Coordinates of k are in the reciprocal axes of the conventional cell.", "The remaining notes are on the crystal's structure and ground state.", "The gap in r²SCAN+rVV10 is typically 20 to 30% too narrow, by our tests."], "structure": {"cell": {"a": 3.92, "b": 15.288, "c": 10.329}, "sites": [["Cs", "4c", 0, 0.2608, 0.25], ["Lu", "4a", 0, 0, 0], ["Zn", "4c", 0, 0.5414, 0.25], ["S", "4c", 0, 0.9499, 0.25], ["S", "8f", 0, 0.3856, 0.556]], "relaxed_in": "r²SCAN+rVV10", "starting_structure": "a calculated one, made by putting other elements into a structure from the Materials Project or the Crystallography Open Database and relaxing it with the learned potential PET-OMat"}, "values": {"electron_mass_mₑ": 0.58, "electron_masses_by_direction_mₑ": {"along a": 0.26, "along c": 1.4, "along b": 1.7}, "electron_density_of_states_mass_mₑ": 0.81, "effective_density_of_conduction_states_at_300_K_per_cm3": 1.8e+19, "conduction_bottom_at": "zone-boundary point k = (0, 1, 0)", "distance_to_the_next_conduction_band_eV": 0.33, "hole_mass_mₑ": 0.83, "hole_masses_by_direction_mₑ": {"along a": 0.34, "along c": 2.0, "along b": 7.5}, "hole_density_of_states_mass_mₑ": 1.5, "effective_density_of_valence_states_at_300_K_per_cm3": 4.5e+19, "valence_top_at": "Γ", "distance_to_the_next_valence_band_eV": 0.03}, "ground_state": {"method": "r²SCAN+rVV10", "program": "dft", "energy_above_hull_meV_per_atom": 0, "magnetic_order": "none"}, "run_times": {"this_property": ["r²SCAN+rVV10 single point with band energies, 6 runs (12 atoms, 48 k-points): from 9 s (bands at 48 k-points) to 15 s (bands at 320 k-points) on 16 vCPUs, summing to 74 s.", "BoltzTraP2, band interpolation and Boltzmann transport (12 atoms, 6 bands, 712 irreducible k-points): 17 s on 4 vCPUs (AMD EPYC).", "Together these used 21 vCPU-minutes."]}}